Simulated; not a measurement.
{"formula": "LaNi3PdGa", "space_group": "P2/m", "property": "Bader charges", "method": {"name": "r²SCAN, with Bader's analysis of the density", "program": "our DFT code", "known_error": "In our tests on over 100 crystals, our DFT code's and VASP's mean charges of an element differed by 0.01 e in the median, and by about 0.3 e at most, in perchlorates, where our DFT code's match a calculation with all the electrons."}, "notes": ["A Bader charge is not an oxidation state: in a salt it's usually smaller, and in an alloy it also counts how the atoms share the space.", "Our own script averages the atoms' charges, and gives any maximum of the density on a bond between two like atoms of a non-metal or metalloid to those atoms.", "Electrons between the atoms, as in an electride, count as an atom's unless the density has a maximum there."], "values": {"mean_charges_e": {"La": 1.5, "Ni": -0.31, "Pd": -0.71, "Ga": 0.14}, "mean_basin_volumes_Å3": {"La": 20.0, "Ni": 13.3, "Pd": 19.3, "Ga": 13.8}}, "structure": {"cell": {"a": 4.89, "b": 4.072, "c": 5.199, "beta": 116.21}, "sites": [["La", "1a", 0, 0, 0], ["Ni", "1f", 0, 0.5, 0.5], ["Ni", "2m", 0.3019, 0, 0.6217], ["Pd", "1e", 0.5, 0.5, 0], ["Ga", "1h", 0.5, 0.5, 0.5]], "relaxed_in": "r²SCAN", "starting_structure": "a calculated one, made by putting other elements into a structure from the Materials Project or the Crystallography Open Database and relaxing it with the learned potential PET-OMat"}, "ground_state": {"method": "r²SCAN", "program": "our DFT code", "energy_above_hull_meV_per_atom": 0, "magnetic_order": "none"}, "run_times": {"this_property": ["Our DFT code, r²SCAN single point with Bader charges (6 atoms, 864 k-points): 45 s on 4 vCPUs (AMD EPYC)."]}}